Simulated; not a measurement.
{"formula": "BiCoS", "space_group": "P2_13", "property": "refractive index and optical absorption", "method": {"name": "r²SCAN by independent particles, moved to HSE06's gap, without excitons, local fields, phonons or spin–orbit coupling", "program": "dft", "known_error": "In our tests on 54 crystals with direct gaps over 1.2 eV, it missed the refractive index measured below the gap by 3% on average, while Abbe numbers were about a quarter too high, and absorption near the edge was often only half the measured."}, "notes": ["If p, d or f levels of Bi form a band edge, spin–orbit coupling mixes them, which can brighten a weak or forbidden transition, though not one that parity forbids.", "The onsets share the error of HSE06's gap. In our tests on eight compounds of Cr, Fe, Co or Ni without moments, HSE06's gap was always wider than the measured one, by 0.5 to 2.3 eV, about as much as it lay above plain r²SCAN's.", "Coordinates of k are in the reciprocal axes of the conventional cell.", "The remaining notes are on the crystal's structure and ground state.", "Without spin–orbit coupling, the gap in r²SCAN of a compound of Pb, Bi or Po can be far wider than the real one, as it is in PbTe and Bi₂Te₃.", "With spin–orbit coupling a gap in r²SCAN is usually too narrow, so it needn't be nearer the real one than the gap without."], "caution": "Some of these results are doubtful; see the notes after them.", "structure": {"cell": {"a": 5.957}, "sites": [["Bi", "4a", 0.3659, 0.3659, 0.3659], ["Co", "4a", 0.0267, 0.0267, 0.0267], ["S", "4a", 0.6227, 0.6227, 0.6227]], "relaxed_in": "r²SCAN", "starting_structure": "a calculated one from the Alexandria database"}, "values": {"refractive_index_at_long_wavelengths": 4.91, "electronic_permittivity": 24.1, "refractive_index_at_589_nm": 4.29, "abbe_number": null, "onset_of_direct_absorption_at_1_per_μm_eV": 1.09, "onset_above_band_gap_eV": 0.14, "onset_of_direct_absorption_at_10_per_μm_eV": 1.22, "direct_absorption_at_589_nm_per_μm": 57, "efficiency_of_an_ideal_solar_cell_0.5_μm_thick_by_direct_absorption_percent": 27.0}, "ground_state": {"method": "r²SCAN", "program": "dft", "energy_above_hull_meV_per_atom": 157, "magnetic_order": "none"}, "notes_on_the_results": {"notes": ["Every transition is moved up by 0.46 eV, which makes the least direct gap 1.09 eV, as in HSE06. The band gap in HSE06 is 0.95 eV, and without phonons nothing is absorbed between the two.", "The transition across r²SCAN's least direct gap, at a point near k = (0.26, 0, 0.19), is weak: its Kane energy 2|p|²/m is 0.15 eV, as a mean over polarisations. The first transition at that point whose mean Kane energy is 1 eV or more lies 1.98 eV higher.", "Up to 8 eV, the mean ε₂, smoothed by 0.1 eV, has peaks of 30 at 1.8 eV and 7.6 at 7.4 eV.", "Light of 589 nm lies above the direct gap, so the index there is the real part of a complex one, which we haven't tested and which can change fast with the wavelength. The index doesn't rise from 656 nm to 486, where it is 5.39 and 3.87, so it has no Abbe number.", "Sunlight (AM1.5G) offers 50.8 mA/cm² above the band gap of 0.95 eV, of which a film 500 nm thick on a mirror, with no reflection at its front, absorbs 44.3 by direct transitions. With only the radiative loss of a perfect absorber with that gap, a film's efficiency would be 27.0%.", "Spin–orbit coupling, which is left out, narrows the least direct gap by 0.11 eV, and may move the onsets by as much.", "The remaining notes are on the crystal's structure and ground state.", "Another structure of this formula, one built by analogy with a form of CoSbS, in space group Pbca, lies 16 meV per atom below the crystal."]}, "run_times": {"this_property": ["HSE06 single point with band energies (12 atoms, 5×5×5 k-mesh, bands at 7 k-points): 54 s on 16 vCPUs (AMD EPYC).", "HSE06 single point (12 atoms, 5×5×5 k-mesh): 25 s on 16 vCPUs (AMD EPYC).", "r²SCAN single point with independent-particle optics (12 atoms, 250 k-points, 139 bands, k·p interpolation between the k-points): 69 s on 4 vCPUs (AMD EPYC).", "r²SCAN single point with independent-particle optics (12 atoms, 250 k-points, 1 k-point for the optics, 37 empty bands): 32 s on 4 vCPUs (AMD EPYC).", "Together these used 28 vCPU-minutes."]}}